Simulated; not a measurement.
{"formula": "ZnV2O6", "space_group": "C2/m", "property": "point defect", "of": {"defect": "N on O's site", "site": ["O", "4i", 0.3059, 0, 0.4325]}, "method": {"name": "HSE06 supercell at one k-point, with the atoms relaxed from where r²SCAN left them after a search in PBEsol, and corrected for its size, with r²SCAN's changes of energy in a larger supercell of 144 atoms", "program": "VASP 6.6.1, with our DFT code for the band gap and the permittivities, and pydefect 0.10.1 for the correction", "known_error": "Only two deep acceptors' levels were checked, which were 0.06 and 0.13 eV deeper than measured; those tests had no larger supercell and no relaxation in the hybrid."}, "notes": ["In such a compound of V, HSE06's gap may be too wide as well as too narrow, and the levels' depths err with it.", "The remaining notes are on the crystal's structure and ground state.", "A measured crystal that otherwise matches it is reported with a distortion to a lower symmetry, which the calculated one lacks.", "In our tests on thirteen oxides of pentavalent V, the gap in r²SCAN was from 13% narrower than the measured one to 30% wider, and more often wider."], "caution": "Some of these results are doubtful; see the notes after them.", "values": {"host_band_gap_eV": 3.99, "stable_charges": [3, 2, 1, -1], "further_charges_may_be_stable": true, "transition_levels": [{"charges": "+3/+2", "above_valence_band_eV": 1.42, "below_conduction_band_eV": 2.57}, {"charges": "+2/+1", "above_valence_band_eV": 1.91, "below_conduction_band_eV": 2.08}, {"charges": "+1/-1", "above_valence_band_eV": 2.19, "below_conduction_band_eV": 1.79}]}, "structure": {"cell": {"a": 9.265, "b": 3.478, "c": 6.632, "beta": 110.34}, "sites": [["Zn", "2a", 0, 0, 0], ["V", "4i", 0.1958, 0, 0.6607], ["O", "4i", 0.0379, 0, 0.7276], ["O", "4i", 0.3059, 0, 0.4325], ["O", "4i", 0.3458, 0, 0.8888]], "relaxed_in": "r²SCAN", "starting_structure": "a calculated one from the Materials Project"}, "ground_state": {"method": "r²SCAN", "program": "our DFT code", "energy_above_hull_meV_per_atom": 4, "magnetic_order": "none"}, "repeats": [{"of": "the study of a defect in HSE06", "report": ["Our DFT code repeated one HSE06 run for each charge that counts, on the structure that was picked from VASP's runs, with its own PAW files. Counting from the valence-band top, it has (+3/+2) at 1.53 eV (1.42 eV); (+2/+1) at 1.99 eV (1.91 eV); (+1/−1) at 2.23 eV (2.19 eV). The defect's emission peaks at 0.86 eV (0.86 eV). The band is 0.67 eV wide (0.68 eV) at 300 K, but that keeps the phonons' energy from VASP's forces. The light is that of the transition that was picked from VASP's levels, and its relaxation is 1.16 eV (1.19 eV). VASP's values are in brackets. The relaxations, the gap, the step from the supercell's k-point to the true valence-band top and the permittivity weren't repeated. Our DFT code's orbitals weren't examined, so VASP's runs decide which states count. The larger supercell wasn't repeated, so our DFT code's energies are the first one's, with the changes that VASP found in the larger. Only the reported site was repeated, and not the comparison of the sites.", "The light's figures are only for information in both codes.", "The repeat doesn't remove any doubt that the notes give."], "run_times": {"this_calculation": ["Our DFT code, HSE06 single point, 7 runs (72 atoms, 1 k-point): from 48 s to 2.4 min (spin-polarised) on 16 vCPUs (AMD EPYC), summing to 9.0 min.", "pydefect, finite-size charge corrections, 5 runs: 2 to 3 s each on 4 vCPUs (AMD EPYC), summing to 12 s.", "Our DFT code, r²SCAN single point with band energies (9 atoms, 240 k-points, bands at 26 k-points): 12 s on 4 vCPUs (AMD EPYC).", "Together these used 2.4 vCPU-hours."]}}], "notes_on_the_results": {"notes": ["Charges from +3 to −1 were calculated, in a supercell of 72 atoms whose images lie 9.6 Å apart. There, at one mean-value k-point, away from Γ, VASP relaxed 85 defect structures with PBEsol, and then, with r²SCAN, the best at each charge that the defect held. A relaxation stops, often at its first step in the second functional, once it is predicted to gain under 4 meV more in the first or 8 meV in the second, and that gain is counted. One that runs out of steps may have up to 50 meV left. The size correction (after Kumagai and Oba) uses a static permittivity of 10 to 27 by axis. Each of three sites of O had its own search through the charges. The numbers here are for the site O2, on which the defect costs least in r²SCAN, to within 0.05 eV, at a charge of +1.", "VASP then relaxed the perfect cell and five of the defect's structures in HSE06, on the same lattice. The perfect cell's atoms moved by up to 0.04 Å, which gained 0.35 eV, and the defect's structures were given the same moves beforehand. The valence-band top is the perfect cell's highest level, moved by r²SCAN's step from its k-point to the true top. The gap of 3.99 eV is HSE06's by our DFT code on r²SCAN's structure, plus the 0.17 eV by which relaxing widened it at the cell's k-point.", "With r²SCAN, VASP also relaxed the states that are stable or nearly so in a larger supercell, of 144 atoms whose images lie 12.6 Å apart, and corrected them likewise. That changed their energies by +0.14 eV at +3, +0.14 eV at +2, +0.04 eV at +1, +0.03 eV at 0 and +0.02 eV at −1. HSE06 wasn't run in that cell, and its energies at those charges are given the same changes.", "As the Fermi level rises through the gap, the defect's charge goes from +3 to +2, then +1, then −1. (+3/+2) lies 1.42 eV above the valence-band top and 2.57 eV below the conduction-band bottom. (+2/+1) lies 1.91 eV above the valence-band top and 2.08 eV below the conduction-band bottom. (+1/−1) lies 2.19 eV above the valence-band top and 1.79 eV below the conduction-band bottom. It takes more than one electron at once (negative U), and there the charge 0 lies 0.14 eV higher.", "Counting from the valence-band top, the study from r²SCAN's energies, in HSE06's gap of 3.82 eV on r²SCAN's structure, has (+3/+2) at 1.29 eV; (+2/+1) at 1.80 eV; (+1/−1) at 1.96 eV.", "At a charge of −1, it has 3 V at 1.80 to 2.01 Å, where O had 3 V at 1.84 to 2.08 Å. At a charge of +1, it has 1 O at 1.36 Å and 3 V at 1.96 to 2.07 Å, where O had 3 V at 1.84 to 2.08 Å, and lies 0.3 Å off the site, and one O atom has moved 1.1 Å towards the defect's site. At a charge of +2, with one unpaired electron and 71% of the atoms' spin on one N and one O, it has 1 O at 1.28 Å and 2 V at 1.90 to 1.99 Å, where O had 3 V at 1.84 to 2.08 Å (of which 1 V is now 2.75 Å away), and lies 0.7 Å off the site, and one O atom has moved 0.9 Å towards the defect's site. At a charge of +3, it has 1 O at 1.19 Å and 1 V at 1.98 Å, where O had 3 V at 1.84 to 2.08 Å (of which 2 V are now 2.14 to 2.96 Å away), and lies 0.9 Å off the site, and one O atom has moved 0.9 Å towards the defect's site.", "The defect's own relaxation in HSE06 gained 0.06 eV at +3, 0.03 eV at +2, 0.03 eV at +1, 0.13 eV at 0 and 0.01 eV at −1.", "The following capture's numbers are only for information, and aren't settled, since one of its two states isn't counted as stable. At a charge of −1 the defect can capture a hole from the valence-band top, which frees 2.05 eV. The atoms then move, by 8.5 amu^½ Å in mass-weighted distance, and give 1.19 eV to phonons, so the emission peaks at 0.86 eV. Of that relaxation, 0.26 eV is the correction for the cell's size, mostly for the ions' polarisation beyond it. The motion and its forces are only those within the cell. By the forces that set off that motion, the phonons' mean energy is 55 meV, and so the Huang–Rhys factor is 22. That makes the band 0.60 eV wide at half its height in the cold, and 0.68 eV at 300 K. The two states' parabolas cross 0.16 eV up, which is the classical barrier to capture without light. Any error in HSE06's gap passes into these energies. This capture is at the level (0/−1), 2.05 eV above the valence-band top and 1.93 eV below the conduction-band bottom. That isn't among the levels above, since the state at a charge of 0 misses being stable by 0.14 eV where it comes nearest. In that state, with one unpaired electron and 82% of the atoms' spin on one V, it has 1 O at 1.38 Å and 3 V at 1.94 to 2.08 Å, where O had 3 V at 1.84 to 2.08 Å, and lies 0.3 Å off the site, and one O atom has moved 1.1 Å towards the defect's site.", "The levels on the other sites are only for information, and are from r²SCAN's energies in the first supercell, counted from HSE06's valence-band top. On O3 it costs 0.08 eV more in mid-gap, and has (+3/−1) at 1.89 eV. On O1 it costs 0.24 eV more in mid-gap, and has (+3/+2) at 1.57 eV; (+2/−1) at 1.89 eV.", "No charge more positive than +3 was calculated, though it may reach one, so a level may be missing. Only the nearest neighbours are listed, so longer bonds may be left out. An element's sites are numbered in the order in which the structure lists them."]}, "run_times": {"this_property": ["Our DFT code, r²SCAN single point (9 atoms, 108 k-points): 6 s on 4 vCPUs (AMD EPYC).", "Our DFT code, HSE06 single point with band energies (9 atoms, 108 k-points, bands at 6 k-points): 59 s on 16 vCPUs (AMD EPYC).", "Our DFT code, r²SCAN single point with band energies (9 atoms, 240 k-points, bands at 4 k-points): 9 s on 4 vCPUs (AMD EPYC).", "Our DFT code, r²SCAN DFPT Γ-point phonons, permittivity and Born charges with their ground state (9 atoms, 144 k-points, further k-points of its own for the field's response): 16 s on 16 vCPUs (AMD EPYC).", "pydefect, finite-size charge corrections, 95 runs: 1 to 3 s each on 4 vCPUs, summing to 3.5 min.", "Its runs, timed or not, include those on the perfect crystal, and the semilocal search for the defect's structures."]}}